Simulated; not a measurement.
{"material": "amorphous C₇₂Si₂₁H₇ at 1.979 g/cm³", "family": "covalent amorphous films", "design": {"base": "C", "second": "H", "second_percent": 7, "third": "Si", "third_percent": 21, "fourth": null, "fourth_percent": 0, "packing": 70}, "nominal_atomic_percent": {"C": 72.0, "H": 7.0, "Si": 21.0}, "method": "One cell of this glass, which learned potentials quenched from the melt and DFT then relaxed. One cell's values scatter about the glass's. Springs hindered gas molecules from forming while it was hot, and where there is Si they also hinder any O from bonding to C or H. The density is an input. So fast a quench leaves far more dangling bonds than a real film has, and the composition may really crystallise or unmix. VASP then calculated the cells in r²SCAN+rVV10 at one k-point, without spin. A cell counts as relaxed if no force is over 0.15 eV/Å. A learned potential proposes how the ions follow a strain or a field, and directions in which it slides are pinned. That can leave one cell's modulus a fifth too high. The moduli are Voigt's averages, an upper bound. Neighbours are counted within 0.4 Å of the sum of their covalent radii but not across four-membered rings, and their means are over the atoms other than hydrogen. The mean bond length averages each kind of bond's median, and leaves out bonds to hydrogen. The formation energy is from the elements' crystals and molecules, whose runs had their own cutoff and k-meshes, with no correction. The electrons' responses are plain r²SCAN's. The spectrum is of independent electrons on a finer mesh, with the empty bands raised by HSE06's shift. The index is at 633 nm, from ε∞ in a finite field, with that spectrum's dispersion. A defect's absorption can pull a cell's index below √ε∞.", "check_against_measurements": {"summary": "Against measurements on deposited films, at their measured densities, this method's mean error, and its root-mean-square error in a change, were: Young's modulus 15% high and 31% (9 cases, and 4 with no value); index 31% high and 76% (10 cases, and 7 with no value); dielectric constant κ 4% low and 23% (13 cases, and 1 with no value). Over amorphous materials of all sorts, they were 1% high and 2% for 50 bond lengths, and 1% high and 13% for 53 coordination numbers. The index did no better than predicting no change. No formation energy or thermal conductivity was compared.", "properties": {"Young's modulus": {"bar": "missed, with an error in a change of 31%, against a bar of 22% and 143% for predicting no change", "least_change_taken_as_resolved": "37%"}, "dielectric constant κ": {"bar": "missed, with an error in a change of 23%, against a bar of 15% and 40% for predicting no change", "least_change_taken_as_resolved": "27%"}, "mean bond length": {"bar": "missed, with an error in a change of 2.7% among films, against a bar of 2% and 22% for predicting no change", "least_change_taken_as_resolved": "4%"}, "mean coordination number": {"bar": "missed, with an error in a change of 13% (15% among films), against a bar of 10% and 69% for predicting no change", "least_change_taken_as_resolved": "17%"}}, "failed": {"refractive index": "an error in a change of 76%, against a bar of 3.5% and 18% for predicting no change"}}, "atoms_in_the_cell": {"C": 76, "H": 8, "Si": 22}, "density_g_per_cm3": 1.979, "youngs_modulus_gpa": 152.014, "mean_coordination": 3.306, "mean_bond_length_angstrom": 1.673, "formation_energy_ev_per_atom": 0.462, "pressure_gpa": -2.325, "bulk_modulus_gpa": 99.261, "shear_modulus_gpa": 61.062, "hse06_gap_between_levels_at_gamma_ev": 0.44, "failures": ["It gave no response to a field. Its ε∞ was very uneven or far too large, as a level in the gap can make it, and is left out."], "structure_from_the_learned_potential": {"cubic_cell_side_angstrom": 10.889, "positions_angstrom": {"C": [[3.375, 4.591, 0.94], [9.538, 9.597, 0.163], [4.835, 4.856, 0.417], [8.459, 2.771, 4.297], [6.124, 4.306, 8.605], [10.066, 9.764, 9.601], [7.287, 5.837, 6.284], [10.459, 6.147, 4.73], [4.599, 3.343, 6.84], [6.905, 3.318, 9.118], [7.661, 3.014, 1.163], [8.073, 6.287, 5.21], [8.91, 8.466, 2.237], [6.454, 1.926, 8.921], [10.759, 2.916, 2.818], [6.562, 8.015, 7.29], [2.28, 5.58, 0.964], [2.65, 8.887, 5.275], [6.299, 5.813, 8.554], [7.176, 8.605, 4.822], [5.959, 1.404, 7.681], [4.734, 3.953, 8.163], [2.507, 4.884, 8.475], [6.108, 10.241, 6.285], [10.634, 3.567, 4.232], [9.246, 4.056, 4.472], [4.49, 2.526, 1.81], [5.674, 0.153, 5.205], [3.737, 3.314, 4.507], [8.161, 7.56, 4.547], [5.874, 10.538, 3.925], [3.835, 3.96, 10.488], [9.9, 2.279, 9.648], [1.814, 6.119, 10.614], [4.777, 1.594, 2.927], [10.667, 3.263, 9.039], [3.672, 3.768, 5.862], [5.561, 8.526, 0.011], [6.164, 10.051, 8.651], [6.089, 10.877, 7.536], [0.706, 10.568, 6.094], [1.652, 5.886, 2.28], [5.189, 6.226, 0.013], [5.777, 9.92, 0.219], [5.864, 6.547, 9.673], [9.141, 5.361, 4.824], [3.56, 3.664, 2.096], [5.325, 2.127, 6.617], [0.151, 7.749, 1.291], [9.873, 8.506, 1.212], [0.211, 0.526, 0.575], [5.433, 0.332, 2.745], [2.135, 9.889, 4.253], [5.15, 1.466, 5.373], [6.259, 8.663, 8.512], [6.597, 8.874, 6.135], [6.695, 6.554, 7.345], [9.12, 7.664, 3.385], [1.118, 10.763, 4.756], [2.116, 5.128, 3.399], [8.801, 0.529, 1.789], [3.676, 4.302, 9.024], [6.602, 1.061, 9.997], [6.84, 9.509, 3.814], [10.346, 6.898, 3.445], [4.542, 2.135, 4.253], [0.754, 1.697, 2.971], [1.712, 5.731, 9.241], [3.103, 4.033, 3.347], [6.116, 10.618, 9.93], [9.886, 0.012, 0.951], [4.932, 7.428, 0.739], [5.979, 7.955, 9.665], [0.401, 6.838, 2.37], [6.151, 10.711, 1.484], [0.478, 0.991, 4.092]], "H": [[7.365, 4.769, 6.457], [9.244, 9.651, 8.891], [0.217, 3.606, 2.045], [3.055, 0.239, 8.102], [8.448, 9.539, 0.05], [2.867, 7.905, 4.848], [7.449, 2.654, 4.682], [3.588, 9.251, 5.714]], "Si": [[8.412, 3.353, 10.287], [10.029, 4.873, 9.657], [0.128, 6.51, 8.448], [8.923, 2.301, 2.528], [1.261, 8.934, 6.624], [10.674, 0.9, 7.068], [3.365, 8.058, 1.482], [10.107, 1.975, 5.109], [1.677, 1.079, 1.487], [3.405, 2.082, 0.101], [2.839, 10.088, 2.589], [1.515, 7.905, 0.054], [10.582, 7.236, 6.264], [7.706, 9.859, 2.298], [7.258, 1.182, 0.787], [10.831, 0.599, 9.569], [2.321, 1.134, 9.041], [5.923, 3.538, 1.157], [0.615, 8.724, 8.981], [2.156, 4.495, 6.652], [1.124, 2.725, 7.833], [0.92, 4.913, 4.766]]}}, "structure_relaxed_by_dft": {"cubic_cell_side_angstrom": 10.889, "positions_angstrom": {"C": [[3.357, 4.561, 0.947], [9.529, 9.596, 0.169], [4.82, 4.807, 0.413], [8.465, 2.752, 4.255], [6.13, 4.292, 8.59], [10.075, 9.778, 9.616], [7.275, 5.822, 6.266], [10.453, 6.139, 4.709], [4.599, 3.354, 6.816], [6.878, 3.286, 9.11], [7.684, 3.003, 1.144], [8.078, 6.27, 5.226], [8.918, 8.467, 2.243], [6.393, 1.91, 8.94], [10.779, 2.918, 2.78], [6.564, 7.999, 7.308], [2.284, 5.569, 0.959], [2.693, 8.898, 5.301], [6.315, 5.802, 8.556], [7.212, 8.632, 4.863], [5.892, 1.384, 7.703], [4.742, 3.975, 8.143], [2.51, 4.878, 8.454], [6.086, 10.23, 6.299], [10.639, 3.555, 4.205], [9.233, 4.051, 4.422], [4.458, 2.497, 1.802], [5.667, 0.155, 5.218], [3.723, 3.305, 4.492], [8.236, 7.606, 4.616], [5.885, 10.544, 3.939], [3.885, 3.956, 10.466], [9.906, 2.29, 9.59], [1.832, 6.118, 10.619], [4.774, 1.602, 2.911], [10.586, 3.26, 8.844], [3.657, 3.768, 5.849], [5.585, 8.492, 0.05], [6.152, 10.032, 8.673], [6.039, 10.859, 7.561], [0.683, 10.549, 6.057], [1.679, 5.91, 2.285], [5.166, 6.18, 0.023], [5.791, 9.885, 0.263], [5.867, 6.525, 9.688], [9.126, 5.352, 4.79], [3.563, 3.629, 2.09], [5.292, 2.122, 6.626], [0.18, 7.778, 1.3], [9.884, 8.512, 1.219], [0.22, 0.49, 0.613], [5.408, 0.31, 2.753], [2.194, 9.914, 4.266], [5.127, 1.461, 5.374], [6.261, 8.64, 8.535], [6.592, 8.873, 6.15], [6.691, 6.542, 7.349], [9.146, 7.686, 3.408], [1.135, 10.768, 4.739], [2.124, 5.122, 3.39], [8.8, 0.527, 1.803], [3.692, 4.297, 9.006], [6.539, 1.046, 10.021], [6.864, 9.525, 3.841], [10.366, 6.905, 3.444], [4.537, 2.13, 4.246], [0.794, 1.716, 2.961], [1.731, 5.714, 9.24], [3.104, 4.023, 3.344], [6.116, 10.594, 9.953], [9.871, 10.886, 0.96], [4.954, 7.386, 0.783], [5.993, 7.924, 9.689], [0.432, 6.859, 2.379], [6.136, 10.701, 1.501], [0.494, 0.996, 4.077]], "H": [[7.363, 4.751, 6.441], [9.252, 9.708, 8.894], [0.257, 3.627, 2.025], [2.966, 0.153, 8.155], [8.436, 9.498, 0.037], [2.876, 7.904, 4.876], [7.441, 2.646, 4.61], [3.637, 9.231, 5.756]], "Si": [[8.367, 3.311, 10.294], [9.834, 4.843, 9.341], [0.164, 6.539, 8.445], [8.935, 2.338, 2.463], [1.273, 8.932, 6.626], [10.535, 0.841, 7.025], [3.427, 8.205, 1.389], [10.094, 1.973, 5.065], [1.698, 1.094, 1.476], [3.482, 2.106, 0.093], [2.894, 10.132, 2.614], [1.52, 7.913, 0.037], [10.56, 7.279, 6.236], [7.721, 9.871, 2.306], [7.218, 1.233, 0.814], [10.874, 0.616, 9.639], [2.319, 1.168, 9.039], [6.061, 3.986, 1.805], [0.622, 8.736, 8.978], [2.133, 4.447, 6.656], [1.067, 2.63, 7.696], [0.906, 4.902, 4.748]]}}, "run_times": ["melt and quenches on learned NEPs in LAMMPS, and an anneal on PET-MAD-S 1.6, 6 runs (102 to 106 atoms): 3,799 to 5,670 s each on 4 vCPUs (AMD EPYC).", "r²SCAN+rVV10 relaxation in VASP, 6 runs (102 to 106 atoms): 407 to 1,480 s each on 16 vCPUs (AMD EPYC, Intel Xeon).", "r²SCAN response to a field in VASP, 2 runs (106 atoms): 1,440 to 3,222 s each on 16 vCPUs (AMD EPYC, Intel Xeon).", "a step, with no result, 2 runs: 7,847 to 11,331 s each on 16 vCPUs (AMD EPYC).", "r²SCAN+rVV10 force constants in VASP, 2 runs (106 atoms): 597 to 1,168 s each on 16 vCPUs (AMD EPYC).", "r²SCAN+rVV10 elastic constants in VASP, 6 runs (102 to 106 atoms): 700 to 1,260 s each on 16 vCPUs (AMD EPYC, Intel Xeon).", "HSE06 levels in VASP, 4 runs (102 to 106 atoms): 98 to 134 s each on 16 vCPUs (AMD EPYC, Intel Xeon).", "r²SCAN optical spectrum in VASP, 4 runs (102 to 106 atoms): 359 to 584 s each on 16 vCPUs (AMD EPYC, Intel Xeon).", "r²SCAN response to a field in VASP, with no result, 2 runs: 80 to 101 s each on 16 vCPUs (AMD EPYC)."]}